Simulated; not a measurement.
{"formula": "CdS", "space_group": "P6_3mc", "property": "the optical frequencies, with the atoms that move in each", "method": {"name": "lattice dynamics at Γ, starting from the crystal as relaxed in r²SCAN+D4", "program": "our DFT code", "run_in": "r²SCAN+D4", "as_run": ["Our DFT code calculated the vibrations at Γ from displacements in r²SCAN+D4, for the relaxed crystal."], "in_general": "The harmonic frequencies at the zone centre of the primitive cell are calculated in the ground state's own method and magnetic order, for a metal or an insulator. They leave out the longitudinal shift, anharmonicity and the rest of the zone, so they can't show that a crystal is stable. Against 15 or more crystals' measurements, r²SCAN's and HSE06's highest frequency was typically 2 or 3% off, more if soft. Our DFT code gives the force constants, or VASP the forces on displaced atoms, from which our own scripts take them. The scripts impose the crystal's symmetry and the acoustic sum rule, and find the modes."}, "notes": ["Our DFT code calculated the vibrations at Γ from displacements in r²SCAN+D4, for the relaxed crystal."], "structure": {"cell": {"a": 4.149, "c": 6.737}, "sites": [["Cd", "2b", "1/3", "2/3", 0], ["S", "2b", "1/3", "2/3", 0.3773]], "relaxed_in": "r²SCAN+D4", "starting_structure": "a measured one from the Crystallography Open Database"}, "values": {"lowest_optical_vibration_at_Γ_in_cm⁻¹": 41, "highest_vibration_at_Γ_without_the_longitudinal_shift_in_cm⁻¹": 300}, "notes_on_the_results": {"notes": ["Optical vibrations at Γ in cm⁻¹, each with the element that has the largest share of its kinetic energy: 41 (×2, 83% Cd), 135 (97% Cd), 228 (78% S), 236 (×2, 78% S), 250 (×2, 83% S), 300 (97% S). In a polar crystal these are the transverse frequencies.", "Each element's frequency in cm⁻¹, if one of its atoms moved in every primitive cell, all in step, with the other atoms held, as a root mean square over sites and directions: Cd 116 and S 231. The root mean square of all the frequencies at Γ, with the three acoustic ones as zero, is 183 cm⁻¹."]}, "run_times": {"this_calculation": ["Our DFT code, r²SCAN+D4 finite-difference Γ-point phonons with their ground state (4 atoms, 196 k-points): 29 s on 4 vCPUs (Intel Xeon)."]}}